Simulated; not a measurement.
{"formula": "KMnIrAs2", "space_group": "I-4m2", "property": "band gap", "method": {"name": "HSE06, without phonons or spin–orbit coupling", "program": "dft", "known_error": "In our tests HSE06 closed several narrow gaps, of up to 0.3 eV, and an optical one of 0.75 eV. A zero can also be false where the real crystal has a lower symmetry."}, "notes": ["The run keeps the crystal's symmetry, so it could miss a gap that needs orbitals or charges to order.", "The remaining notes are on the crystal's structure and ground state.", "r²SCAN can give a metal moments that are too large, or that the real one lacks, and can choose the wrong order."], "structure": {"cell": {"a": 3.896, "c": 14.114}, "sites": [["K", "2a", 0, 0, 0], ["Mn", "2c", 0, 0.5, 0.25], ["Ir", "2d", 0, 0.5, 0.75], ["As", "4e", 0, 0, 0.3562]], "relaxed_in": "r²SCAN", "starting_structure": "a calculated one from the Open Quantum Materials Database"}, "values": {"band_gap_eV": 0.0}, "ground_state": {"method": "r²SCAN", "program": "dft", "energy_above_hull_meV_per_atom": 88, "band_gap_eV": 0.0, "band_gap_with_spin_orbit_eV": 0.0, "magnetic_order": "antiferromagnetic"}, "run_times": {"this_property": ["HSE06 single point with band energies (10 atoms, 98 k-points, bands at 7 k-points, spin-polarised): 74 s on 16 vCPUs (Intel Xeon).", "HSE06 single point (10 atoms, 98 k-points, spin-polarised): 56 s on 16 vCPUs (Intel Xeon).", "Together these used 35 vCPU-minutes."]}}